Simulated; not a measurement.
{"formula": "Li2CaMnCl6", "space_group": "R3", "property": "band gap", "method": {"name": "HSE06, without phonons or spin–orbit coupling", "program": "dft"}, "notes": ["The least direct gap is taken within one spin.", "HSE06's band edges were sought on its k-mesh, at points where the ground state's bands lie at or near their edges, and where its own levels pointed to a narrower gap. So a place that symmetry doesn't fix is usually taken from those bands, and is only rough.", "Excitations within a partly filled d shell can absorb light far below this gap.", "Coordinates of k are in the reciprocal axes of the conventional cell.", "The remaining notes are on the crystal's structure and ground state.", "r²SCAN+U can choose the wrong magnetic order, or give one to a crystal that really has none."], "caution": "The crystal's structure or ground state is in some doubt; see the notes after the results.", "structure": {"cell": {"a": 6.51, "c": 17.919}, "sites": [["Li", "3a", 0, 0, 0], ["Li", "3a", 0, 0, 0.4978], ["Ca", "3a", 0, 0, 0.197], ["Mn", "3a", 0, 0, 0.6942], ["Cl", "9b", 0.0105, 0.3435, 0.7638], ["Cl", "9b", 0.0218, 0.7072, 0.6016]], "relaxed_in": "r²SCAN+U (U = 1.7 eV on Mn)", "starting_structure": "a calculated one from the Alexandria database"}, "values": {"band_gap_eV": 5.81, "gap_type": "between opposite spins", "valence_top_at": "near k = (0, 0, 0.8)", "conduction_bottom_at": "zone-boundary point k = (0, 0.5, 1)", "least_direct_gap_eV": 6.14, "least_direct_gap_at": "Γ", "sizes_of_the_largest_moments_within_atomic_spheres_μB": {"Mn": 4.51}}, "ground_state": {"method": "r²SCAN+U", "program": "dft", "energy_above_hull_meV_per_atom": 22, "band_gap_eV": 4.91, "magnetic_order": "ferromagnetic", "kind_of_order_is_decided_in_this_method": false}, "notes_on_the_results": {"notes": ["The valence top is in the majority spin, and the conduction bottom in the other.", "The remaining notes are on the crystal's structure and ground state.", "The magnetic order is undecided, since the lowest states are too close to rank with confidence.", "The gap depends on the order: in r²SCAN+U and on the same k-points, another state, with opposed spins and no net moment, has a gap that is 0.06 eV wider."], "on_the_method": {"known_error": "We have no test on such salts of divalent manganese, and in our tests on ten ionic halides without moments, to which it gave 4 to 6 eV, HSE06 was 1.1 to 2.6 eV narrower than the measured band gap."}}, "run_times": {"this_property": ["HSE06 single point with band energies (10 atoms, 3×3×3 k-mesh, bands at 6 k-points, spin-polarised): 34 s on 16 vCPUs (Intel Xeon)."]}}